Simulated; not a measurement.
{"formula": "CsEuAg2Te4", "space_group": "P4mm", "property": "Bader charges", "method": {"name": "r²SCAN+rVV10, with Bader's analysis of the density", "program": "our DFT code", "known_error": "In our tests on over 100 crystals, our DFT code's and VASP's mean charges of an element differed by 0.01 e in the median, and by about 0.3 e at most, in perchlorates, where our DFT code's match a calculation with all the electrons."}, "notes": ["Sites are numbered by element in the order of the structure's list, and are given only where an element's atoms differ by 0.05 e or more.", "A Bader charge is not an oxidation state: in a salt it's usually smaller, and in an alloy it also counts how the atoms share the space.", "Our own script averages the atoms' charges, and gives any maximum of the density on a bond between two like atoms of a non-metal or metalloid to those atoms.", "Electrons between the atoms, as in an electride, count as an atom's unless the density has a maximum there.", "The values leave out spin–orbit coupling.", "The remaining notes are on the crystal's structure and ground state.", "r²SCAN puts Eu's filled 4f levels too high, which narrows the gap of a compound of divalent Eu or closes it, and its volume can be 5% too small."], "caution": "The crystal's structure or ground state is in some doubt; see the notes after the results.", "values": {"mean_charges_e": {"Cs": 0.75, "Ag": 0.1, "Eu": 1.43, "Te": -0.59}, "charges_of_unlike_sites_e": {"Te1": -0.88, "Te2": -0.65, "Te3": -0.42}, "mean_basin_volumes_Å3": {"Cs": 37.9, "Ag": 21.1, "Eu": 20.6, "Te": 36.9}}, "structure": {"cell": {"a": 4.483, "c": 12.364}, "sites": [["Cs", "1a", 0, 0, 0], ["Ag", "2c", 0.5, 0, 0.2954], ["Eu", "1b", 0.5, 0.5, 0.5325], ["Te", "1a", 0, 0, 0.4518], ["Te", "1b", 0.5, 0.5, 0.159], ["Te", "2c", 0.5, 0, 0.7368]], "relaxed_in": "r²SCAN+rVV10", "starting_structure": "a calculated one, made by putting other elements into a structure from the Materials Project or the Crystallography Open Database and relaxing it with the learned potential PET-OMat"}, "ground_state": {"method": "r²SCAN+rVV10", "program": "our DFT code", "energy_above_hull_meV_per_atom": 0, "magnetic_order": "ferromagnetic", "kind_of_order_is_decided_in_this_method": false}, "notes_on_the_results": {"notes": ["The remaining notes are on the crystal's structure and ground state.", "The magnetic order is undecided, since the lowest states are too close to rank with confidence.", "r²SCAN+rVV10 can choose the wrong magnetic order in a metal."]}, "run_times": {"this_property": ["Our DFT code, r²SCAN+rVV10 single point with Bader charges (8 atoms, 392 k-points, spin-polarised): 1.9 min on 16 vCPUs (Intel Xeon)."]}}